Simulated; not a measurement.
{"formula": "NaDyPd6O8", "space_group": "Pm-3", "property": "plasma frequency and Fermi velocity", "method": {"name": "r²SCAN", "program": "Our DFT code and BoltzTraP2 26.3.1", "known_error": "In our tests on 28 metals, its plasma frequencies missed the measured ones by 13% in the median and were mostly too high, most of all in the magnets Fe and FeSn, at 1.7 and 2.6 times the measured."}, "notes": ["BoltzTraP2 interpolated the bands from 1168 irreducible k-points. The sums over the Fermi surface are at 300 K, without spin–orbit coupling. The plasma frequency is Drude's, unscreened. All electrons are taken to have one mean free path λ, which isn't calculated. Correlations that make electrons heavier are left out.", "The remaining notes are on the crystal's structure and ground state.", "Dy is calculated as trivalent, with its 4f electrons held in the core, so their moment and levels are left out. Its PAW file is pslibrary's, regenerated with an added f projector that was set by agreement with VASP."], "caution": "Some of these results are doubtful; see the notes after them.", "values": {"plasma_frequency_eV": 1.05, "rms_fermi_velocity_1e5_m_per_s": 1.83, "resistivity_times_mean_free_path_1e-16_ohm_m2": 90.6}, "structure": {"cell": {"a": 5.752}, "sites": [["Na", "1a", 0, 0, 0], ["Dy", "1b", 0.5, 0.5, 0.5], ["Pd", "6f", 0.2492, 0, 0.5], ["O", "8i", 0.2589, 0.2589, 0.2589]], "relaxed_in": "r²SCAN", "starting_structure": "a calculated one from the Open Quantum Materials Database"}, "ground_state": {"method": "r²SCAN", "program": "our DFT code", "energy_above_hull_meV_per_atom": 0, "magnetic_order_without_4f_moments": "none"}, "notes_on_the_results": {"notes": ["On their own k-mesh, these sums have 0.15 states per eV and atom at the Fermi level.", "In this method it has few carriers, whose number rests on a slight overlap of the bands, so these figures are only rough.", "The remaining notes are on the crystal's structure and ground state.", "The ground state's bands, in r²SCAN, touch or overlap only slightly, and that functional can close a real gap."]}, "run_times": {"this_property": ["Our DFT code, r²SCAN single point with band energies (16 atoms, 250 k-points, bands at 35 k-points): 14 s on 4 vCPUs (AMD EPYC).", "Our DFT code, r²SCAN single point with band energies, 9 runs (16 atoms, 250 k-points): from 10 s (bands at 69 k-points) to 25 s (bands at 584 k-points) on 16 vCPUs (AMD EPYC), summing to 2.7 min.", "BoltzTraP2, band interpolation and Boltzmann transport, 5 runs (16 atoms, 4 bands): from 2 s (35 irreducible k-points) to 12 s (1,168 irreducible k-points) on 4 vCPUs (AMD EPYC), summing to 24 s.", "Together these used 45 vCPU-minutes."]}}